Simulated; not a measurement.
{"material": "amorphous SiO₂/largely crystalline HfO₂ with an oxide layer of Po, at 10.9×10¹⁴ cations/cm²", "family": "thinner and thicker dipole layers between amorphous silica and largely crystalline hafnia", "design": {"dopant": "Po", "codopant": null, "share": 50, "cations": 12}, "added_cations_1e14_per_cm2": {"Po": 10.88}, "method": "Learned potentials made this structure. NEP89 quenched the two films, and PET-MAD relaxed them, and then, with every mass set to 25 u, melted the middle of the stack at 5000 K, held it at 3200 K for 4.5 ps, cooled it to 1400 K in 9 ps and then to 100 K, and relaxed it. r²SCAN at 500 eV (PAW, Γ point, dipole correction) then relaxed it for up to 12 steps, towards 0.12 eV/Å. Atoms tagged 0 stayed where the potentials put them, and those tagged 2 moved as one body. The undoped stacks' and crystalline oxides' values were calculated beforehand in the DFT code, with the same PAW files. A threshold shift is the vacuum step of a blank, which is the same stack with a layer of HfO₂, less this stack's. The blank's layer has as many cations as this one. What HSE06 adds to the blank is taken from a blank with eight. No cell was tested for whether bonds still join the silica to the hafnia.", "check_against_measurements": "At this dose the method failed its check. With La, Al and Y, mean shifts from the blank were 0.37 V off, where predicting no shift gives 0.29, though the three came out in the measured order. From the stack with no layer, which wasn't the check's zero, they were 0.20 V off. The measured values were interpolated or scaled from other doses, and the other elements and quantities are unchecked at this one. No measured shift was compared for Po.", "limits": "There is no silicon channel, gate metal or fixed charge, and the layer was put at the interface by hand. The potentials have no explicit long-range electrostatics. PET-MAD's energies favour large dipoles more than r²SCAN's do, so it probably exaggerates differences between layers. The slab's free faces can set its gap. The melt's height is fixed by an assumed volume for each oxide, which the added thickness mostly repeats.", "note": "This is one small glass. Its step scatters from glass to glass by 0.6 to 1.2 V, depending on the layer, so only the mean of many is a prediction. A state's shares are as the DFT code divides it among the atoms, and another division would give other shares.", "zero_of_the_shifts": "The blank only adds HfO₂ to HfO₂, which should shift nothing, yet its vacuum step lies 0.41 ± 0.05 V from that of the stack with no layer, for an unknown cause. So the zero of these shifts is unsure by about that much, and those from the blank were mostly more negative than the measured ones.", "threshold_shift_of_all_cells_V": {"mean": -0.994, "standard_error": 0.062, "cells": 125, "mean_from_the_stack_with_no_layer": -0.578}, "r2SCAN": {"vacuum_step_hafnia_less_silica_eV": -1.026, "slab_gap_eV": 1.656, "highest_filled_state_shares": {"O": 0.39, "Si": 0.0, "Hf": 0.0, "Po": 0.61}, "lowest_empty_state_shares": {"O": 0.46, "Si": 0.01, "Hf": 0.0, "Po": 0.52}, "threshold_shift_V": -0.767, "largest_force_left_eV_per_angstrom": 0.467, "dopants": {"Po": {"effective_coordination_number": 3.86, "oxygen_bond_angstrom": 2.119, "share_of_its_oxygens_on_Si": 0.32, "share_of_its_oxygens_on_Hf": 0.29}}, "Si_O_Si_bridges": 42, "oxygens_on_one_Si": 12, "O_O_bonds": 1}, "structure_from_the_learned_potentials": {"cell_angstrom": [10.5, 10.5, 31.0], "elements": "O O O O O O Si Si Si O O O Si O Si Si Si Si O O O O O Si O O O Si O O Si O O O Si O O O Si O O Si O O O O O Si Si O Si O O O O O Si O O Si O Si O Si Si Si O O Si O O O O Hf Hf O Hf Hf O O Hf O O O Hf O O O O O O O Hf O Hf O O O O O Hf Hf O O O Hf Hf Hf O Hf O Hf O O O Hf O Hf O O O O O Hf O O O O O Hf O O Hf O Hf O O O Hf O O Hf Hf O O Po O O O Po O O Po O O O O O Po Po Po Po O Po O O Po O O Po O O O Po O Po O O O O", "tags": "110011000000110100011000011101011011011011000001000010111000010101010111122221121222212121222121212221222112111121121212212111122212111111112212111111111111111111111111111111111111", "positions_angstrom": [[9.175, 4.635, 12.265], [8.364, 8.324, 16.773], [2.245, 6.961, 5.91], [9.739, 0.756, 5.124], [0.388, 1.384, 10.97], [3.859, 1.565, 16.24], [4.377, 3.445, 6.692], [8.325, 4.834, 6.472], [2.793, 5.748, 6.839], [3.972, 4.904, 6.06], [1.731, 2.239, 8.762], [9.006, 8.667, 5.452], [7.733, 0.228, 11.367], [0.237, 9.275, 20.219], [6.05, 4.673, 8.7], [4.999, 0.343, 11.793], [5.438, 9.182, 6.528], [8.047, 7.608, 6.249], [8.058, 1.578, 6.895], [3.888, 9.88, 12.486], [0.615, 0.627, 13.815], [2.16, 9.079, 7.661], [0.265, 2.458, 6.7], [9.608, 6.411, 8.483], [4.755, 3.789, 8.252], [6.632, 3.745, 9.937], [3.917, 7.862, 10.571], [5.106, 9.678, 17.143], [3.973, 8.956, 5.853], [7.725, 1.865, 11.385], [6.451, 1.424, 6.772], [6.083, 3.113, 16.732], [5.194, 5.352, 18.314], [10.213, 9.863, 7.331], [10.154, 4.996, 11.018], [10.474, 3.722, 10.082], [1.187, 9.284, 5.253], [5.619, 6.115, 9.322], [2.512, 4.73, 11.65], [9.506, 5.06, 7.585], [9.432, 6.097, 10.068], [3.95, 6.069, 14.027], [5.422, 9.258, 8.171], [1.712, 4.614, 7.31], [3.032, 2.526, 6.578], [6.487, 8.022, 6.122], [5.645, 2.652, 6.06], [4.057, 6.533, 9.614], [9.346, 2.083, 6.034], [3.34, 6.514, 8.151], [2.411, 8.58, 6.125], [6.914, 4.845, 7.319], [4.501, 7.301, 13.093], [8.411, 7.38, 7.858], [0.561, 9.409, 9.814], [5.143, 1.984, 11.82], [1.14, 2.59, 10.233], [0.404, 7.352, 8.254], [8.251, 6.157, 5.535], [1.647, 2.975, 7.333], [6.047, 0.08, 5.969], [3.556, 8.266, 12.138], [5.942, 1.275, 8.305], [6.462, 2.924, 11.339], [10.173, 9.781, 5.71], [5.904, 10.413, 9.147], [8.738, 3.546, 5.55], [4.75, 0.047, 10.241], [0.667, 8.96, 8.275], [3.223, 4.942, 13.09], [5.416, 8.292, 17.937], [6.458, 10.29, 12.329], [0.218, 6.407, 16.513], [2.014, 4.419, 24.344], [9.011, 4.413, 24.35], [0.262, 0.278, 24.052], [0.268, 7.003, 25.445], [7.274, 7.956, 21.695], [5.508, 9.377, 22.17], [7.265, 5.528, 24.065], [9.048, 0.162, 20.496], [7.265, 0.279, 24.059], [5.517, 5.859, 25.876], [0.247, 3.0, 23.861], [3.764, 1.75, 25.445], [9.178, 6.817, 21.663], [2.012, 0.61, 25.862], [1.898, 6.904, 21.66], [5.511, 3.047, 25.83], [2.012, 9.414, 22.178], [2.022, 8.303, 25.808], [3.781, 8.252, 23.857], [0.258, 1.751, 25.444], [7.345, 1.444, 19.955], [3.772, 7.005, 25.444], [8.967, 1.607, 21.97], [9.018, 8.3, 25.822], [8.498, 0.612, 15.279], [2.018, 5.863, 25.868], [2.006, 3.049, 25.811], [5.518, 9.664, 24.34], [0.223, 8.081, 21.815], [9.014, 0.605, 25.87], [3.767, 0.279, 24.05], [5.522, 8.301, 25.82], [7.263, 2.754, 21.716], [5.564, 0.098, 20.392], [5.517, 4.414, 24.353], [0.264, 1.375, 20.267], [3.78, 2.72, 21.777], [2.069, 4.119, 22.233], [5.549, 5.41, 20.474], [5.509, 0.604, 25.868], [5.438, 6.872, 21.926], [2.074, 2.699, 17.671], [7.261, 1.751, 25.452], [5.528, 1.562, 21.809], [9.013, 9.664, 24.343], [2.068, 1.618, 21.921], [9.02, 5.857, 25.874], [3.772, 3.0, 23.864], [3.793, 6.778, 19.992], [3.769, 5.527, 24.06], [1.961, 0.181, 20.392], [9.174, 0.206, 18.411], [5.524, 4.126, 22.218], [1.847, 10.416, 18.33], [9.005, 3.048, 25.828], [7.26, 2.998, 23.867], [2.016, 9.669, 24.337], [9.017, 9.357, 22.214], [0.264, 5.525, 24.059], [3.771, 8.112, 21.716], [2.115, 5.435, 18.444], [0.253, 2.784, 21.734], [0.351, 4.371, 20.354], [3.786, 9.497, 20.279], [9.134, 3.486, 18.649], [2.146, 5.291, 20.498], [2.021, 8.067, 12.542], [0.262, 8.25, 23.859], [7.27, 7.005, 25.452], [8.84, 5.258, 20.254], [7.271, 8.249, 23.862], [0.737, 8.764, 15.686], [7.841, 9.246, 15.033], [3.603, 9.438, 16.512], [0.826, 4.416, 15.224], [7.351, 10.188, 9.882], [4.199, 2.532, 18.042], [5.327, 0.409, 18.226], [3.699, 1.5, 19.957], [10.204, 8.078, 17.694], [3.806, 4.123, 20.308], [3.432, 5.331, 10.492], [5.263, 5.385, 14.735], [7.266, 9.413, 20.307], [1.237, 3.224, 14.538], [7.755, 5.716, 13.278], [8.235, 1.87, 17.772], [5.827, 3.361, 14.784], [0.864, 6.982, 14.618], [10.034, 2.29, 16.444], [0.607, 10.045, 11.806], [7.731, 4.271, 14.777], [6.099, 9.908, 15.868], [2.092, 0.364, 16.413], [7.21, 6.572, 20.179], [1.059, 5.483, 11.671], [3.896, 6.789, 17.863], [9.084, 7.053, 14.101], [2.968, 6.578, 15.205], [2.268, 3.174, 11.259], [0.588, 4.19, 17.459], [6.432, 4.017, 12.518], [9.905, 2.138, 14.35], [9.023, 10.042, 12.042], [8.95, 4.128, 22.108], [9.751, 6.456, 18.889], [7.103, 4.087, 20.206]]}, "structure_after_r2SCAN": {"cell_angstrom": [10.5, 10.5, 31.0], "elements": "O O O O O O Si Si Si O O O Si O Si Si Si Si O O O O O Si O O O Si O O Si O O O Si O O O Si O O Si O O O O O Si Si O Si O O O O O Si O O Si O Si O Si Si Si O O Si O O O O Hf Hf O Hf Hf O O Hf O O O Hf O O O O O O O Hf O Hf O O O O O Hf Hf O O O Hf Hf Hf O Hf O Hf O O O Hf O Hf O O O O O Hf O O O O O Hf O O Hf O Hf O O O Hf O O Hf Hf O O Po O O O Po O O Po O O O O O Po Po Po Po O Po O O Po O O Po O O O Po O Po O O O O", "tags": "110011000000110100011000011101011011011011000001000010111000010101010111122221121222212121222121212221222112111121121212212111122212111111112212111111111111111111111111111111111111", "positions_angstrom": [[9.141, 4.525, 12.204], [8.13, 8.012, 16.332], [2.245, 6.961, 5.91], [9.739, 0.756, 5.124], [0.434, 1.395, 10.962], [3.64, 1.495, 16.019], [4.377, 3.445, 6.692], [8.325, 4.834, 6.472], [2.793, 5.748, 6.839], [3.972, 4.904, 6.06], [1.731, 2.239, 8.762], [9.006, 8.667, 5.452], [7.613, 0.204, 11.363], [-0.041, 9.044, 19.814], [6.05, 4.673, 8.7], [4.868, 0.418, 11.726], [5.438, 9.182, 6.528], [8.047, 7.608, 6.249], [8.058, 1.578, 6.895], [3.67, 10.023, 12.359], [0.602, 0.712, 13.671], [2.16, 9.079, 7.661], [0.265, 2.458, 6.7], [9.608, 6.411, 8.483], [4.755, 3.789, 8.252], [6.664, 3.742, 9.897], [3.863, 7.901, 10.523], [4.987, 9.486, 16.728], [3.973, 8.956, 5.853], [7.666, 1.834, 11.366], [6.451, 1.424, 6.772], [6.022, 2.858, 16.911], [4.764, 5.187, 17.865], [10.213, 9.863, 7.331], [10.158, 4.978, 11.05], [10.557, 3.769, 10.054], [1.187, 9.284, 5.253], [5.596, 6.106, 9.336], [2.545, 4.741, 11.708], [9.506, 5.06, 7.585], [9.478, 6.104, 10.073], [4.199, 6.146, 13.982], [5.422, 9.258, 8.171], [1.712, 4.614, 7.31], [3.032, 2.526, 6.578], [6.487, 8.022, 6.122], [5.645, 2.652, 6.06], [4.033, 6.541, 9.618], [9.346, 2.083, 6.034], [3.34, 6.514, 8.151], [2.411, 8.58, 6.125], [6.914, 4.845, 7.319], [4.273, 7.54, 13.1], [8.411, 7.38, 7.858], [0.556, 9.436, 9.788], [5.101, 2.042, 11.741], [1.18, 2.614, 10.247], [0.404, 7.352, 8.254], [8.251, 6.157, 5.535], [1.647, 2.975, 7.333], [6.047, 0.08, 5.969], [3.394, 8.382, 12.044], [5.942, 1.275, 8.305], [6.452, 2.941, 11.298], [10.173, 9.781, 5.71], [5.855, 10.42, 9.14], [8.738, 3.546, 5.55], [4.66, 0.101, 10.174], [0.667, 8.96, 8.275], [3.373, 5.041, 13.066], [5.244, 8.0, 17.357], [6.295, 10.294, 12.282], [0.069, 6.418, 16.26], [1.721, 4.197, 23.94], [8.718, 4.191, 23.946], [-0.031, 0.056, 23.648], [-0.026, 6.78, 25.041], [6.985, 7.746, 21.306], [5.211, 9.167, 21.762], [6.972, 5.306, 23.661], [8.768, -0.049, 20.109], [6.972, 0.057, 23.655], [5.223, 5.637, 25.472], [-0.047, 2.777, 23.457], [3.47, 1.528, 25.041], [8.86, 6.613, 21.282], [1.719, 0.388, 25.458], [1.564, 6.692, 21.302], [5.218, 2.825, 25.426], [1.719, 9.209, 21.763], [1.729, 8.081, 25.404], [3.488, 8.03, 23.453], [-0.035, 1.529, 25.04], [7.103, 1.267, 19.545], [3.479, 6.783, 25.041], [8.69, 1.42, 21.57], [8.725, 8.078, 25.418], [8.632, 0.194, 15.006], [1.725, 5.641, 25.464], [1.712, 2.827, 25.407], [5.224, 9.442, 23.937], [-0.08, 7.855, 21.428], [8.721, 0.382, 25.466], [3.474, 0.057, 23.646], [5.229, 8.079, 25.416], [6.972, 2.56, 21.314], [5.278, -0.119, 19.962], [5.224, 4.192, 23.949], [-0.017, 1.177, 19.851], [3.498, 2.5, 21.378], [1.784, 3.902, 21.827], [5.235, 5.246, 20.102], [5.216, 0.382, 25.464], [5.199, 6.664, 21.594], [1.773, 2.732, 17.418], [6.968, 1.529, 25.048], [5.25, 1.362, 21.382], [8.72, 9.442, 23.939], [1.785, 1.408, 21.504], [8.727, 5.635, 25.47], [3.478, 2.778, 23.46], [3.521, 6.525, 19.748], [3.476, 5.304, 23.656], [1.689, -0.029, 19.976], [8.865, -0.112, 18.054], [5.215, 3.924, 21.817], [1.594, 10.18, 17.925], [8.712, 2.826, 25.424], [6.966, 2.775, 23.463], [1.722, 9.446, 23.933], [8.739, 9.159, 21.814], [-0.03, 5.303, 23.655], [3.488, 7.894, 21.33], [1.754, 5.367, 18.11], [-0.03, 2.589, 21.314], [0.067, 4.202, 19.956], [3.506, 9.26, 19.861], [8.836, 3.345, 18.302], [1.884, 5.115, 20.117], [1.832, 8.201, 12.354], [-0.032, 8.028, 23.455], [6.976, 6.782, 25.048], [8.524, 5.054, 19.839], [6.978, 8.027, 23.458], [0.746, 8.749, 15.416], [7.673, 9.045, 14.663], [3.487, 9.32, 16.047], [0.58, 4.469, 14.932], [7.275, 10.143, 9.882], [3.861, 2.554, 17.736], [5.168, 0.092, 17.899], [3.429, 1.302, 19.533], [9.865, 8.036, 17.434], [3.515, 3.895, 19.9], [3.372, 5.359, 10.479], [5.737, 5.869, 14.354], [6.987, 9.208, 19.922], [0.902, 3.312, 14.155], [7.614, 5.514, 13.311], [7.955, 1.694, 17.441], [6.015, 2.871, 14.847], [0.731, 6.939, 14.392], [9.842, 2.196, 16.116], [0.488, 10.041, 11.795], [7.845, 4.115, 14.742], [6.025, 9.846, 15.525], [1.921, 0.12, 16.02], [6.897, 6.382, 19.765], [1.059, 5.449, 11.775], [3.595, 6.719, 17.417], [9.327, 7.189, 13.752], [3.275, 6.318, 15.311], [2.312, 3.186, 11.284], [0.284, 4.132, 17.145], [6.425, 4.025, 12.474], [9.68, 2.06, 14.085], [8.885, 10.022, 12.043], [8.652, 3.933, 21.687], [9.435, 6.379, 18.561], [6.78, 3.895, 19.81]]}, "run_times": ["melt and quench of 2 cells with the learned potential PET-MAD, 64 runs (180 atoms): 2,282 to 5,614 s each on 4 vCPUs (AMD EPYC, Intel Xeon).", "r²SCAN relaxation, 125 runs (180 atoms): 620 to 2,383 s each on 16 vCPUs (AMD EPYC, Intel Xeon).", "HSE06 single point, 4 runs (180 atoms): 995 to 1,113 s each on 16 vCPUs (AMD EPYC)."]}